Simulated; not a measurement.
{"formula": "Y3O3Se", "space_group": "R-3", "property": "band gap", "method": {"name": "HSE06, without phonons or spin–orbit coupling, but for the values that name the coupling", "program": "dft", "known_error": "In our tests on 150 semiconductors to which it gave 1 to 4 eV, HSE06 missed the measured gap by 0.3 eV on average, and was up to about 1 eV too narrow in ionic ones."}, "notes": ["Coordinates of k are in the reciprocal axes of the conventional cell."], "values": {"band_gap_eV": 1.06, "gap_type": "indirect", "valence_top_at": "zone-boundary point k = (0.5, 0, 0.5)", "conduction_bottom_at": "zone-boundary point k = (0, 0, 1.5)", "least_direct_gap_eV": 1.57, "least_direct_gap_at": "zone-boundary point k = (0, 0, 1.5)", "band_gap_with_spin_orbit_eV": 1.06}, "structure": {"cell": {"a": 6.583, "c": 20.246}, "sites": [["Y", "18f", -0.0001, 0.3304, 0.4038], ["O", "18f", 0.0001, 0.3325, 0.6241], ["Se", "6c", 0, 0, 0.1667]], "relaxed_in": "r²SCAN", "starting_structure": "a calculated one from the Alexandria database"}, "ground_state": {"method": "r²SCAN", "program": "dft", "energy_above_hull_meV_per_atom": 34, "band_gap_eV": 0.67, "magnetic_order": "none"}, "notes_on_the_results": {"notes": ["Spin–orbit coupling doesn't change the gap in r²SCAN on this structure, and so is taken not to change HSE06's."]}, "run_times": {"this_property": ["HSE06 single point with band energies (14 atoms, 4×4×4 k-mesh, bands at 1 k-point): 38 s on 16 vCPUs (AMD EPYC).", "r²SCAN+SOC single point with band energies (14 atoms, 4×4×4 k-mesh, with a search for the band edges over many further k-points): 11 s on 16 vCPUs (AMD EPYC).", "Together these used 13 vCPU-minutes.", "Of these, the runs added for a study of the band edges with spin–orbit coupling (methods run: r²SCAN+SOC) used 2.9 vCPU-minutes.", "A calculation may also rest on runs that weren't added for it."]}}